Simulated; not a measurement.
{"formula": "Li3AlN2", "space_group": "Ia-3", "property": "point defect", "of": {"defect": "Li vacancy"}, "method": {"name": "r²SCAN supercell at one k-point, searched from several starting structures in PBEsol, corrected for its size, and set against HSE06's band edges", "program": "VASP 6.6.1, with our DFT code for the band edges and the permittivity, and pydefect 0.10.1 for the correction", "known_error": "This sort of defect wasn't checked systematically, but donors' levels deeper than 0.1 eV were 0.4 eV from measured ones on average, and anion vacancies' 0.6 eV, and localised holes were up to 0.8 eV too deep; formation energies were 0.5 eV off for Schottky and Frenkel pairs, nearly all in halides, and a like calculation of neutral oxygen vacancies was 0.8 eV off."}, "notes": ["Charges from +1 to −1 were calculated, in a supercell of 96 atoms whose images lie 9.4 Å apart. There, at one mean-value k-point, away from Γ, VASP relaxed seven defect structures with PBEsol, and then, with r²SCAN, the best at each charge that the defect held. A relaxation stops, often at its first step in the second functional, once it is predicted to gain under 4 meV more in the first or 8 meV in the second, and that gain is counted. One that runs out of steps may have up to 50 meV left. The size correction (after Kumagai and Oba) uses a static permittivity of 9.0.", "Aligned by the mean electrostatic potential, HSE06's valence-band top lies 0.64 eV below r²SCAN's, and its conduction-band bottom 0.07 eV below r²SCAN's, whose gap is 3.57 eV with the supercell's settings. Unless it is said below, a deep level stays put while those edges move, so its depth changes by that edge's shift.", "The remaining notes are on the crystal's structure and ground state.", "The gap in r²SCAN is typically 20 to 30% too narrow, by our tests."], "caution": "Some of these results are doubtful; see the notes after them.", "values": {"host_band_gap_eV": 4.15, "stable_charges": [0, -1], "further_charges_may_be_stable": true, "transition_levels": [{"charges": "0/-1", "above_valence_band_eV": 0.92, "below_conduction_band_eV": 3.23, "kind": "hole localised at the defect"}], "formation_energy_with_fermi_level_at_valence_band_top_eV": {"0": 2.03, "-1": 2.95}, "formation_energy_with_fermi_level_in_mid_gap_eV": 0.88, "growth_for_these_energies": {"favours_the_defect": "most", "chemical_potentials_from_elements_at_0_K_eV": {"Li": -0.56}, "in_equilibrium_with": ["N₂ gas at 1000 K and 1 bar", "solid AlN from the Materials Project"]}, "opposite_growth": {"chemical_potentials_from_elements_at_0_K_eV": {"Li": 0.0}, "in_equilibrium_with": ["elemental Li"], "adds_to_formation_energy_eV": 0.56}, "unpaired_electrons": {"0": 1, "-1": 0}, "capture_of_a_carrier": {"charge_before": 0, "captures": "electron", "zero_phonon_line_eV": 3.23, "relaxation_energy_eV": 0.56, "mean_phonon_energy_meV": 75, "huang_rhys_factor": 7.5, "classical_barrier_to_nonradiative_capture_eV": 3.17, "emission_peak_if_radiative_eV": 2.67, "emission_width_at_300_K_eV": 0.51}}, "structure": {"cell": {"a": 9.425}, "sites": [["Li", "48e", 0.1112, 0.1515, 0.3757], ["Al", "16c", 0.1154, 0.1154, 0.1154], ["N", "8a", 0, 0, 0], ["N", "24d", 0.217, 0, 0.25]], "relaxed_in": "r²SCAN", "starting_structure": "a measured one from the Crystallography Open Database"}, "ground_state": {"method": "r²SCAN", "program": "our DFT code", "energy_above_hull_meV_per_atom": 0, "magnetic_order": "none"}, "notes_on_the_results": {"notes": ["At the level (0/−1) the hole is localised on a single N (one with 2 Al and 5 Li neighbours). Its energy is taken from the orbital that it empties, in the distorted cell with that orbital filled, since r²SCAN would spread it out, and moves with the valence-band top from r²SCAN to HSE06. It isn't known whether the defect can turn positive, since no starting structure put a second hole into the first one's distortion.", "At a charge of −1, its 4 nearest N (at first 2.05 to 2.15 Å away) move about 0.1 Å outwards, its 4 nearest Li (at first 2.26 Å away) move about 0.3 Å inwards, and its nearest Al (at first 2.48 Å away) moves about 0.05 Å inwards. At a charge of 0 the defect has the localised hole. 48% of its orbital is on one N, with 26% in all on two more N nearby. The first N's 2 bonds to Al, of 1.88 Å, lengthen by 0.05 Å, and its 5 bonds to Li, of 2.03 to 2.06 Å, lengthen by between 0.04 and 0.09 Å.", "At a charge of 0 the defect can capture an electron from the conduction-band bottom, which frees 3.23 eV. The atoms then move, by 0.9 amu^½ Å in mass-weighted distance, and give 0.56 eV to phonons, so the emission peaks at 2.67 eV. Of that relaxation, 0.23 eV is the correction for the cell's size, mostly for the ions' polarisation beyond it. The motion and its forces are only those within the cell. By the forces that set off that motion, the phonons' mean energy is 75 meV, and so the Huang–Rhys factor is 7.5. That makes the band 0.48 eV wide at half its height in the cold, and 0.51 eV at 300 K. The two states' parabolas cross 3.2 eV up, which is the classical barrier to capture without light. Any error in HSE06's gap passes into these energies. Stiff modes rule the phonons' mean energy, so the Huang–Rhys factor is a lower bound. In our tests in GaN, this method's emission peaks were 0.15 to 0.9 eV too low.", "N₂ is taken as no richer than at 1000 K and 1 bar, and all else is at 0 K. With the Fermi level less than 1.20 eV below the conduction-band bottom its energy is below zero, so it would form until it had pushed the Fermi level back.", "HSE06 often makes so wide a gap too narrow, by a few tenths of an eV or, in the widest, by over 2 eV, so levels may lie further from one edge or both than is given, and one just inside the true gap may be missed. The edges' error also passes into the formation energies of charged states, and of those with a shallow or localised carrier."]}, "run_times": {"this_property": ["Our DFT code, r²SCAN single point (48 atoms, 3×3×3 k-mesh): 11 s on 4 vCPUs (Intel Xeon Platinum 8488C).", "Our DFT code, HSE06 single point with band energies (48 atoms, 3×3×3 k-mesh, bands at 2 k-points): 88 s on 16 vCPUs (Intel Xeon).", "Our DFT code, r²SCAN single point with band energies (48 atoms, 4×4×4 k-mesh, bands at 4 k-points): 7 s on 16 vCPUs (Intel Xeon).", "Our DFT code, r²SCAN DFPT Γ-point phonons, permittivity and Born charges with their ground state (48 atoms, 3×3×3 k-mesh, further k-points of its own for the field's response): 2.5 min on 4 vCPUs (Intel Xeon 6975P-C).", "pydefect, finite-size charge corrections, 13 runs: 2 to 4 s each on 4 vCPUs (AMD EPYC), summing to 31 s.", "Its runs, timed or not, include those on the perfect crystal, and any on an element, but not those behind its hull of competing phases."]}}